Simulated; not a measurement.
{"formula": "Y3ScCSb2", "space_group": "Immm", "property": "magnetic ground state among collinear orders", "method": {"name": "r²SCAN", "program": "dft", "known_error": "On metals with no moment on V to Ni or in an f shell in our tests, it told rightly whether a magnet has a net moment or is an antiferromagnet in 4 of 7, gave moments to 7 of 18 that have no magnetic order, and made weak magnets' moments several times too large. Its competing phases and elements may have used any of our builds. Put on one zero, their energies agreed within 0.13 meV per atom in nine of ten, but about one magnetic run in fifty ended in another state."}, "notes": ["The moments are spins alone, and a site's is that within a sphere whose radius is about 0.4 of its atom's shortest bond.", "A label such as Y1 counts that element's sites, in the structure's order.", "The values with spin–orbit coupling rest on a further run, with no atom moved and the spins started along c. All the others leave it out.", "The polarisation is averaged over about 0.1 eV."], "caution": "Some of these results are doubtful; see the notes after them.", "structure": {"cell": {"a": 4.505, "b": 4.737, "c": 15.851}, "sites": [["Y", "2a", 0, 0, 0], ["Y", "4j", 0.5, 0, 0.3399], ["Sc", "2c", 0.5, 0.5, 0], ["C", "2d", 0.5, 0, 0.5], ["Sb", "4j", 0.5, 0, 0.1412]], "relaxed_in": "r²SCAN", "starting_structure": "a calculated one from the Alexandria database"}, "values": {"magnetic_order": "ferromagnetic", "kind_of_order_is_decided_in_this_method": true, "net_moment_μB_per_formula_unit": 1.37, "magnetisation_T": 0.094, "site_moments_μB": {"Y1": 0.08, "Y2": 0.11, "Sc": 0.19, "C": -0.04}, "spin_polarisation_at_fermi_level_percent": 25, "with_spin_orbit": {"sizes_of_spin_moments_μB": {"Sc": 0.19}, "net_spin_moment_μB_per_formula_unit": 1.35}, "without_it_on_the_same_k_points": {"sizes_of_spin_moments_μB": {"Sc": 0.19}, "net_spin_moment_μB_per_formula_unit": 1.34}, "list_of_orders": [{"order": "parallel spins", "energy_meV_per_magnetic_atom": 0}, {"order": "no moments", "energy_meV_per_magnetic_atom": 10.6}]}, "ground_state": {"method": "r²SCAN", "program": "dft", "energy_above_hull_meV_per_atom": 24}, "notes_on_the_results": {"notes": ["By their coarse meshes of k-points, the list's energies can be several meV off.", "DFT often gives a metal weak moments that the real one lacks, so this one's may not be real.", "This is the lowest state found from seven collinear starts. The list's distances and energies, per magnetic atom, are from rougher runs with fewer k-points, on the structure relaxed from parallel spins. With the two compared states relaxed and with the full k-points, the best other state lies 11.8 meV per magnetic atom higher. The atoms that count as magnetic here are 2/3 of the Y and all of the Sc."]}}